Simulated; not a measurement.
{"formula": "Li2ScOsO6", "space_group": "P2_1/c", "property": "relaxed structure and formation energy", "method": {"name": "r²SCAN", "program": "dft", "known_error": "On oxides and halides in our tests, it missed measured formation enthalpies by 0.07 eV per atom and volumes by 1% on average. Its competing phases and elements may have used any of our builds. Put on one zero, their energies agreed within 0.13 meV per atom in nine of ten, but about one magnetic run in fifty ended in another state."}, "notes": ["A learned potential took the relaxation's first steps, and DFT finished it. No distortion of lower symmetry was looked for, except any that an order of spins or orbitals brings, so the crystal may be unstable against one.", "The values with spin–orbit coupling rest on a further run, with no atom moved and the spins started along c. All the others leave it out.", "The hull is built from a list of measured and predicted phases of these elements, in the same method. Most of those were relaxed by a learned potential and then loosely by DFT, which in a few left the potential's cell as it was.", "In our tests the cohesive energies of 22 transition metals missed by 0.4 eV per atom on average, and a compound carries its elements' errors in proportion.", "The states at the Fermi level are averaged over about 0.1 eV.", "A label such as O1 counts that element's sites, in the structure's order.", "The formation energy is relative to bcc Li, hcp Sc (ferromagnetic in r²SCAN, unlike the real metal; the moments lower that metal by about 40 meV per Sc atom), hcp Os and O₂ molecules.", "Our list of phases has no other structure of this formula, so none was compared.", "Without a U, r²SCAN can turn an insulating oxide or halide with moments into a metal.", "The magnetic orders were compared without spin–orbit coupling, which is strong on Os, and can change which is lowest.", "r²SCAN can give a metal moments that are too large, or that the real one lacks, and can choose the wrong order."], "caution": "Some of these results are doubtful; see the notes after them.", "values": {"formation_energy_eV_per_atom": -2.097, "energy_above_hull_meV_per_atom": 45, "cohesive_energy_eV_per_atom": 5.33, "band_gap_eV": 0.0, "states_at_fermi_level_per_eV_per_atom": 0.3, "unenhanced_sommerfeld_coefficient_mJ_per_K2_per_mol_of_atoms": 0.71, "density_g_per_cm3": 5.58, "volume_Å3_per_atom": 10.27, "magnetic_order": "ferromagnetic", "kind_of_order_is_decided_in_this_method": false, "net_moment_μB_per_formula_unit": 0.97, "formation_energy_with_spin_orbit_eV_per_atom": -2.101, "band_gap_with_spin_orbit_eV": 0.0, "states_at_fermi_level_with_spin_orbit_per_eV_per_atom": 0.35, "dimensions_of_bonding": 3, "is_polar": false, "nearest_neighbours_Å": {"Os–O": 1.87, "Li–O": 1.98, "Sc–O": 2.07}, "neighbours": {"Li": "8 O (3 at 1.98 to 2.04 and 5 at 2.37 to 2.71 Å) [1 more O at 3.10 Å]", "Sc": "6 O (2 at 2.07, 2 at 2.08 and 2 at 2.10 Å) [ScO₆ octahedron]", "Os": "6 O (4 at 1.87 and 2 at 1.89 Å) [OsO₆ octahedron]", "O1": "1 Os at 1.89 Å, 2 Li at 1.98 and 2.37 Å and 1 Sc at 2.08 Å", "O2": "1 Os at 1.87 Å, 3 Li (1 at 2.02, 1 at 2.60 and 1 at 2.71 Å) and 1 Sc at 2.07 Å", "O3": "1 Os at 1.87 Å, 3 Li (1 at 2.04, 1 at 2.66 and 1 at 2.68 Å) and 1 Sc at 2.10 Å"}, "shortest_distances_of_other_pairs_Å": {"Li–Sc": 3.14, "Li–Os": 3.16, "Li–Li": 3.68, "Sc–Os": 3.7}, "lowest_mixture_of_other_formulas": [{"formula": "Li5OsO6", "space_group": "C2/m", "share_of_atoms": 0.45, "formation_energy_eV_per_atom": -1.854, "structure_is_from": "the Materials Project"}, {"formula": "Sc2O3", "space_group": "Ia-3", "share_of_atoms": 0.25, "formation_energy_eV_per_atom": -3.857, "structure_is_from": "the Materials Project"}, {"formula": "OsO4", "space_group": "C2/c", "share_of_atoms": 0.188, "formation_energy_eV_per_atom": -1.023, "structure_is_from": "the Materials Project"}, {"formula": "LiOs2O6", "space_group": "P321", "share_of_atoms": 0.113, "formation_energy_eV_per_atom": -1.347, "structure_is_from": "Alexandria"}], "energy_above_that_mixture_meV_per_atom": 45}, "structure": {"cell": {"a": 5.143, "b": 5.33, "c": 9.075, "beta": 124.37}, "sites": [["Li", "4e", 0.2433, 0.025, 0.7469], ["Sc", "2a", 0, 0, 0], ["Os", "2d", 0.5, 0, 0.5], ["O", "4e", 0.1459, 0.0455, 0.2639], ["O", "4e", 0.2508, 0.6697, 0.0586], ["O", "4e", 0.4041, 0.1982, 0.0633]], "relaxed_in": "r²SCAN", "before_relaxation": {"source": "a calculated one from the Alexandria database", "space_group": "P2_1/c", "cell": {"a": 5.22, "b": 5.389, "c": 9.19, "beta": 124.39}, "sites": [["Li", "4e", 0.2431, 0.0257, 0.748], ["Sc", "2a", 0, 0, 0], ["Os", "2d", 0.5, 0, 0.5], ["O", "4e", 0.1492, 0.0438, 0.2629], ["O", "4e", 0.2495, 0.6706, 0.0564], ["O", "4e", 0.3998, 0.1972, 0.0616]]}}, "notes_on_the_results": {"notes": ["Through its 8 O, Li shares faces with 1 Sc and 1 Os, edges with 4 Li, 2 Sc and 2 Os, and corners with 6 Li, 1 Sc and 1 Os. Through its 6 O, Sc shares faces with 2 Li, edges with 4 Li, and corners with 2 Li and 6 Os. Through its 6 O, Os shares faces with 2 Li, edges with 4 Li, and corners with 2 Li and 6 Sc.", "The magnetic order is undecided, since the lowest states are too close to rank with confidence."]}, "run_times": {"relaxation_and_ground_state": ["The learned potential PET-MAD, first guess at the structure, which DFT may not use (20 atoms): 16 s on 4 vCPUs (AMD EPYC).", "r²SCAN single point (20 atoms, 54 k-points, spin-polarised): 33 s on 4 vCPUs (Intel Xeon).", "r²SCAN single point, 21 runs: from 8 s (20 atoms, 140 k-points, light settings) to 3.2 min (40 atoms, 240 k-points, spin-polarised) on 16 vCPUs (Intel Xeon), summing to 17 min.", "r²SCAN relaxation, 5 runs (spin-polarised): from 59 s (20 atoms, 200 k-points, 6 steps) to 4.6 min (40 atoms, 240 k-points, 6 steps) on 16 vCPUs (Intel Xeon), summing to 11 min.", "r²SCAN single point with band energies, 2 runs (20 atoms, 480 k-points, spin-polarised): 49 s (bands at 35 k-points) and 68 s (bands at 311 k-points) on 16 vCPUs (Intel Xeon).", "r²SCAN single point with density of states (20 atoms, 96 k-points, 768-point k-mesh for the density of states, spin-polarised): 22 s on 16 vCPUs (Intel Xeon).", "r²SCAN+SOC single point with density of states (20 atoms, 96 k-points, 768-point k-mesh for the density of states): 1.8 min on 16 vCPUs (Intel Xeon).", "Together these used 8.8 vCPU-hours."]}}